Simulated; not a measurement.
{"formula": "Ca5Au2In", "space_group": "I4/mcm", "property": "Bader charges", "method": {"name": "r²SCAN, with Bader's analysis of the density", "program": "our DFT code", "known_error": "In our tests on over 100 crystals, our DFT code's and VASP's mean charges of an element differed by 0.01 e in the median, and by about 0.3 e at most, in perchlorates, where our DFT code's match a calculation with all the electrons."}, "notes": ["A Bader charge is not an oxidation state: in a salt it's usually smaller, and in an alloy it also counts how the atoms share the space.", "Our own script averages the atoms' charges, and gives any maximum of the density on a bond between two like atoms of a non-metal or metalloid to those atoms.", "Electrons between the atoms, as in an electride, count as an atom's unless the density has a maximum there.", "The values leave out spin–orbit coupling."], "values": {"mean_charges_e": {"Ca": 1.31, "Au": -1.88, "In": -2.78}, "mean_basin_volumes_Å3": {"Ca": 17.0, "Au": 41.4, "In": 67.0}}, "structure": {"cell": {"a": 8.028, "c": 14.575}, "sites": [["Ca", "4c", 0, 0, 0], ["Ca", "16l", 0.1687, 0.6687, 0.14], ["Au", "8h", 0.3719, 0.8719, 0], ["In", "4a", 0, 0, 0.25]], "relaxed_in": "r²SCAN", "starting_structure": "a calculated one from the Alexandria database"}, "ground_state": {"method": "r²SCAN", "program": "our DFT code", "energy_above_hull_meV_per_atom": 0, "magnetic_order": "none"}, "run_times": {"this_property": ["Our DFT code, r²SCAN single point with Bader charges (16 atoms, 200 k-points): 44 s on 4 vCPUs (AMD EPYC)."]}}